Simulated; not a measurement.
{"material": "amorphous SiO₂/largely crystalline HfO₂ with an oxide layer of 50% Gd and 50% Yb", "family": "dipole layers between amorphous silica and largely crystalline hafnia", "design": {"dopant": "Gd", "codopant": "Yb", "share": 50}, "added_cations_1e14_per_cm2": {"Gd": 3.63, "Yb": 3.63}, "method": "Learned potentials made this structure. NEP89 quenched the two films, and PET-MAD relaxed them, and then, with every mass set to 25 u, melted the middle of the stack at 5000 K, held it at 3200 K for 4.5 ps, cooled it to 1400 K in 9 ps and then to 100 K, and relaxed it. r²SCAN in VASP at 420 eV (PAW, Γ point, dipole correction) then relaxed it for up to 12 steps, towards 0.12 eV/Å. Atoms tagged 0 stayed where the potentials put them, and those tagged 2 moved as one body. A threshold shift is the vacuum step of a blank, which is the same stack with a layer of HfO₂, less this stack's. The learned potential is poor for open 4f shells, so it melted Y in place of Gd, and only the DFT relaxation tells the two apart. There Gd is trivalent, with its 4f electrons held in the core, so their levels are left out of the gap. The learned potential is poor for open 4f shells, so it melted Lu in place of Yb, and only the DFT relaxation tells the two apart. There Yb is trivalent, with its 4f electrons held in the core, so their levels are left out of the gap. Our DFT code has no PAW file of Eu, Gd or Yb with 4f in the core, so VASP calculated these cells. The undoped ones are our DFT code's.", "check_against_measurements": "This method missed its check: for six elements, differences between mean shifts were 0.32 V off, where 0.25 was allowed and predicting no change gives 0.44. That supports a large change's direction, and not its size. The other quantities are unchecked. Measured with Gd alone, in other stacks: about −0.35 V from a cap of unknown dose, though +0.11 V without the gate's silicon overlayer (Caraveo-Frescas et al., Applied Physics Letters, 2012). No measured shift was compared for Yb.", "limits": "There is no silicon channel, gate metal or fixed charge, and the layer was put at the interface by hand. The potentials have no explicit long-range electrostatics. PET-MAD's energies favour large dipoles more than r²SCAN's do, so it probably exaggerates differences between layers. The slab's free faces can set its gap. The melt's height is fixed by an assumed volume for each oxide, which the added thickness mostly repeats.", "note": "This is one small glass. Its step scatters from glass to glass by 0.6 to 1.2 V, depending on the layer, so only the mean of many is a prediction. A state's shares are of its weight inside VASP's PAW spheres, and another division would give other shares.", "zero_of_the_shifts": "The blank only adds HfO₂ to HfO₂, which should shift nothing, yet its vacuum step lies 0.26 ± 0.05 V from that of the stack with no layer, for an unknown cause. So the zero of these shifts is unsure by about that much, and those from the blank were mostly more negative than the measured ones.", "threshold_shift_of_all_cells_V": {"mean": -0.424, "standard_error": 0.083, "cells": 128, "mean_from_the_stack_with_no_layer": -0.159}, "r2SCAN": {"vacuum_step_hafnia_less_silica_eV": -0.69, "slab_gap_eV": 4.02, "highest_filled_state_shares": {"O": 0.89, "Si": 0.0, "Hf": 0.11, "Gd": 0.0, "Yb": 0.0}, "lowest_empty_state_shares": {"O": 0.17, "Si": 0.0, "Hf": 0.77, "Gd": 0.06, "Yb": 0.0}, "threshold_shift_V": -0.732, "largest_force_left_eV_per_angstrom": 0.12, "dopants": {"Gd": {"effective_coordination_number": 5.25, "oxygen_bond_angstrom": 2.314, "share_of_its_oxygens_on_Si": 0.1, "share_of_its_oxygens_on_Hf": 0.81}, "Yb": {"effective_coordination_number": 5.24, "oxygen_bond_angstrom": 2.188, "share_of_its_oxygens_on_Si": 0.36, "share_of_its_oxygens_on_Hf": 0.5}}, "Si_O_Si_bridges": 44, "oxygens_on_one_Si": 8, "O_O_bonds": 0}, "structure_from_the_learned_potentials": {"cell_angstrom": [10.5, 10.5, 29.0], "elements": "O O Si O O O O O O Si Si O Si Si Si O O O Si O O O Si O O O Si Si O O Si O O O Si O Si O O Si O O O O O Si O Si O Si Si O O Si Si Si O O O O O Si O O O O Si Si O O O O Hf Hf O Hf O O Hf O Hf O O Hf Hf O Hf O Hf O O O O O O Hf O O O O O Hf O Hf O O Hf Hf O O Hf O O O O O O O O O Hf O O O O Hf O O Hf Hf Hf O O Hf O Hf Hf O O O O O Hf O O O Gd O Yb Yb O Yb O O O Gd Gd O O O O O Yb Gd", "tags": "10000100011111010100010000011110100100011101110110011100100100010010101011121212111122212122221111112211112121212221212212112212111122222222112211111111111111111111", "positions_angstrom": [[5.761, 6.653, 11.177], [2.27, 1.735, 8.28], [4.449, 5.534, 6.082], [8.019, 7.15, 5.09], [8.524, 3.012, 6.314], [0.501, 4.583, 10.373], [5.318, 6.712, 5.341], [0.569, 9.319, 8.53], [6.514, 10.289, 7.58], [2.914, 0.771, 9.412], [3.947, 9.098, 13.306], [5.96, 8.741, 9.738], [3.051, 1.717, 13.227], [0.722, 1.19, 11.577], [6.81, 8.898, 8.397], [10.049, 8.432, 19.869], [5.598, 1.404, 5.717], [8.366, 9.057, 9.065], [6.651, 0.181, 5.982], [6.735, 7.722, 7.287], [9.37, 0.597, 7.733], [4.015, 2.53, 12.181], [8.494, 4.187, 7.427], [1.124, 5.967, 8.205], [9.398, 8.479, 6.78], [2.342, 7.92, 7.058], [1.857, 1.486, 6.692], [9.823, 3.544, 10.055], [4.312, 1.337, 9.924], [2.876, 7.986, 12.724], [7.44, 3.2, 11.846], [7.057, 4.287, 8.127], [3.979, 5.567, 12.786], [2.818, 5.676, 5.988], [5.484, 4.293, 8.472], [1.401, 5.836, 13.184], [4.62, 2.615, 6.215], [8.17, 0.663, 5.545], [8.886, 5.684, 7.01], [6.161, 8.231, 11.268], [10.144, 8.067, 13.51], [7.674, 8.327, 11.894], [1.88, 10.378, 6.46], [5.208, 9.072, 12.259], [3.279, 0.088, 13.177], [1.003, 6.045, 9.856], [4.791, 5.529, 7.677], [2.638, 6.41, 12.313], [6.464, 2.109, 11.13], [1.972, 9.331, 7.693], [1.638, 6.504, 6.739], [10.409, 0.015, 12.322], [10.276, 2.097, 10.628], [5.587, 5.698, 12.479], [9.27, 1.555, 6.41], [6.573, 7.714, 5.668], [10.48, 7.181, 10.293], [0.367, 1.914, 6.133], [4.869, 4.063, 5.482], [5.03, 3.99, 10.028], [4.868, 2.918, 7.816], [9.285, 6.987, 6.128], [3.149, 9.836, 8.685], [6.396, 4.32, 12.407], [9.59, 3.572, 8.455], [6.321, 9.27, 5.195], [4.926, 2.523, 10.826], [9.541, 9.507, 8.036], [10.262, 8.084, 16.072], [3.066, 2.214, 5.895], [2.4, 6.273, 10.704], [0.346, 6.641, 5.737], [4.929, 2.984, 19.916], [8.266, 1.634, 19.403], [7.579, 1.2, 17.567], [3.126, 0.786, 22.373], [8.158, 3.45, 15.957], [8.376, 9.878, 21.894], [4.799, 6.613, 19.399], [6.625, 7.473, 23.908], [1.526, 8.195, 20.16], [4.435, 8.719, 14.804], [10.029, 5.866, 20.311], [4.661, 10.289, 19.425], [10.126, 6.034, 22.384], [3.122, 4.66, 23.858], [8.379, 3.369, 23.481], [6.811, 6.176, 20.185], [4.877, 8.621, 23.478], [6.978, 3.261, 19.808], [1.377, 7.15, 22.092], [4.875, 1.904, 22.088], [4.876, 7.152, 22.09], [3.124, 9.91, 23.841], [6.79, 7.508, 15.961], [8.481, 4.89, 19.725], [1.322, 7.628, 18.192], [9.458, 3.276, 18.703], [5.642, 8.521, 19.571], [8.208, 8.956, 18.047], [10.124, 7.472, 23.907], [3.126, 6.033, 22.384], [4.314, 7.185, 17.546], [0.567, 6.536, 14.864], [4.447, 10.028, 17.402], [0.459, 4.641, 15.947], [6.625, 6.036, 22.382], [0.336, 3.02, 17.115], [10.13, 2.219, 23.901], [3.137, 2.176, 14.75], [8.376, 8.624, 23.479], [2.393, 7.092, 15.636], [8.381, 4.628, 21.902], [1.38, 1.904, 22.082], [1.372, 9.875, 21.894], [6.609, 0.537, 20.191], [6.628, 9.916, 23.85], [10.361, 1.797, 15.636], [4.881, 9.876, 21.895], [10.131, 4.662, 23.859], [2.788, 8.528, 17.064], [3.126, 2.216, 23.908], [3.606, 1.296, 20.237], [6.164, 6.47, 13.766], [4.872, 4.626, 21.902], [4.875, 3.369, 23.483], [5.51, 1.255, 15.647], [6.626, 4.662, 23.852], [3.437, 1.226, 16.486], [6.382, 2.641, 16.634], [9.757, 7.7, 17.974], [8.665, 5.996, 17.974], [8.375, 7.153, 22.09], [10.128, 0.784, 22.375], [6.626, 2.222, 23.904], [1.376, 8.619, 23.479], [6.626, 0.787, 22.376], [3.128, 7.47, 23.91], [10.125, 9.914, 23.85], [8.377, 1.904, 22.088], [9.771, 0.784, 20.233], [3.038, 6.758, 20.327], [1.379, 3.368, 23.48], [1.376, 4.624, 21.899], [4.48, 4.662, 19.156], [9.036, 5.818, 14.54], [6.728, 9.762, 16.462], [4.938, 2.096, 18.1], [7.956, 7.776, 14.076], [4.764, 6.58, 15.496], [2.858, 9.329, 19.259], [7.659, 5.516, 16.172], [1.48, 2.042, 12.756], [8.226, 9.749, 14.891], [2.075, 10.196, 16.144], [7.748, 8.685, 20.154], [10.342, 10.082, 14.806], [5.74, 4.624, 16.27], [1.883, 0.564, 10.633], [2.108, 2.343, 17.474], [8.423, 3.943, 10.772], [8.326, 2.564, 12.991], [9.744, 8.623, 11.51], [9.606, 3.487, 14.345]]}, "structure_after_r2SCAN": {"cell_angstrom": [10.5, 10.5, 29.0], "elements": "O O Si O O O O O O Si Si O Si Si Si O O O Si O O O Si O O O Si Si O O Si O O O Si O Si O O Si O O O O O Si O Si O Si Si O O Si Si Si O O O O O Si O O O O Si Si O O O O Hf Hf O Hf O O Hf O Hf O O Hf Hf O Hf O Hf O O O O O O Hf O O O O O Hf O Hf O O Hf Hf O O Hf O O O O O O O O O Hf O O O O Hf O O Hf Hf Hf O O Hf O Hf Hf O O O O O Hf O O O Gd O Yb Yb O Yb O O O Gd Gd O O O O O Yb Gd", "tags": "10000100011111010100010000011110100100011101110110011100100100010010101011121212111122212122221111112211112121212221212212112212111122222222112211111111111111111111", "positions_angstrom": [[5.822, 6.73, 11.251], [2.27, 1.735, 8.28], [4.449, 5.534, 6.082], [8.019, 7.15, 5.09], [8.524, 3.012, 6.314], [0.498, 4.64, 10.387], [5.318, 6.712, 5.341], [0.569, 9.319, 8.53], [6.514, 10.289, 7.58], [2.925, 0.776, 9.415], [3.967, 9.299, 13.208], [5.942, 8.742, 9.714], [3.037, 1.91, 13.154], [0.72, 1.289, 11.522], [6.81, 8.898, 8.397], [10.024, 8.973, 19.722], [5.598, 1.404, 5.717], [8.365, 9.052, 9.054], [6.651, 0.181, 5.982], [6.735, 7.722, 7.287], [9.37, 0.597, 7.733], [4.023, 2.704, 12.134], [8.494, 4.187, 7.427], [1.124, 5.967, 8.205], [9.398, 8.479, 6.78], [2.342, 7.92, 7.058], [1.857, 1.486, 6.692], [9.813, 3.613, 10.052], [4.306, 1.365, 9.952], [2.922, 8.171, 12.599], [7.455, 3.267, 11.853], [7.057, 4.287, 8.127], [4.02, 5.766, 12.875], [2.818, 5.676, 5.988], [5.484, 4.293, 8.472], [1.422, 6.062, 13.2], [4.62, 2.615, 6.215], [8.17, 0.663, 5.545], [8.886, 5.684, 7.01], [6.195, 8.313, 11.262], [10.159, 8.295, 13.464], [7.715, 8.46, 11.845], [1.88, 10.378, 6.46], [5.259, 9.229, 12.2], [3.307, 0.29, 13.092], [1.038, 6.087, 9.868], [4.791, 5.529, 7.677], [2.674, 6.564, 12.312], [6.481, 2.169, 11.137], [1.972, 9.331, 7.693], [1.638, 6.504, 6.739], [10.391, 0.157, 12.299], [10.266, 2.151, 10.558], [5.641, 5.788, 12.562], [9.27, 1.555, 6.41], [6.573, 7.714, 5.668], [10.529, 7.241, 10.298], [0.367, 1.914, 6.133], [4.869, 4.063, 5.482], [5.044, 4.03, 10.016], [4.868, 2.918, 7.816], [9.285, 6.987, 6.128], [3.149, 9.836, 8.685], [6.398, 4.38, 12.428], [9.59, 3.572, 8.455], [6.321, 9.27, 5.195], [4.946, 2.575, 10.812], [9.541, 9.507, 8.036], [10.219, 8.391, 16.011], [3.066, 2.214, 5.895], [2.445, 6.309, 10.707], [0.346, 6.641, 5.737], [4.845, 3.469, 19.781], [8.199, 2.141, 19.29], [7.532, 1.604, 17.492], [3.058, 1.331, 22.212], [8.033, 3.779, 15.772], [8.308, 10.422, 21.733], [4.752, 7.085, 19.297], [6.557, 8.017, 23.746], [1.472, 8.72, 20.024], [4.445, 8.959, 14.707], [9.915, 6.436, 20.118], [4.592, 10.812, 19.283], [10.058, 6.578, 22.223], [3.054, 5.204, 23.696], [8.311, 3.914, 23.319], [6.736, 6.682, 20.051], [4.809, 9.165, 23.317], [6.885, 3.769, 19.648], [1.309, 7.694, 21.93], [4.806, 2.449, 21.926], [4.808, 7.696, 21.928], [3.056, 10.455, 23.68], [6.739, 7.842, 15.87], [8.393, 5.369, 19.577], [1.292, 8.054, 18.11], [9.388, 3.757, 18.615], [5.55, 9.031, 19.39], [8.196, 9.306, 17.88], [10.056, 8.017, 23.746], [3.058, 6.578, 22.223], [4.286, 7.601, 17.443], [0.561, 6.861, 14.837], [4.371, 10.424, 17.27], [0.459, 5.021, 15.965], [6.557, 6.581, 22.22], [0.355, 3.42, 17.109], [10.062, 2.764, 23.739], [3.06, 2.463, 14.641], [8.308, 9.168, 23.318], [2.372, 7.462, 15.572], [8.313, 5.173, 21.74], [1.312, 2.448, 21.921], [1.303, 10.42, 21.732], [6.542, 1.051, 20.072], [6.56, 10.46, 23.689], [10.361, 2.204, 15.653], [4.813, 10.421, 21.734], [10.063, 5.206, 23.697], [2.755, 8.925, 16.988], [3.058, 2.761, 23.746], [3.508, 1.785, 20.127], [6.267, 6.544, 13.837], [4.803, 5.17, 21.74], [4.807, 3.914, 23.321], [5.429, 1.636, 15.546], [6.558, 5.207, 23.691], [3.384, 1.586, 16.384], [6.323, 2.987, 16.545], [9.727, 8.04, 17.921], [8.555, 6.39, 17.834], [8.306, 7.697, 21.929], [10.06, 1.329, 22.213], [6.558, 2.767, 23.742], [1.308, 9.164, 23.317], [6.558, 1.331, 22.214], [3.06, 8.014, 23.749], [10.057, 10.458, 23.688], [8.309, 2.448, 21.926], [9.712, 1.303, 20.093], [2.995, 7.278, 20.197], [1.311, 3.913, 23.319], [1.308, 5.169, 21.738], [4.376, 5.134, 19.02], [9.06, 6.124, 14.501], [6.652, 10.066, 16.357], [4.886, 2.43, 18.036], [7.98, 8.059, 14.036], [4.679, 6.865, 15.454], [2.804, 9.832, 19.12], [7.57, 5.837, 16.043], [1.48, 2.191, 12.645], [8.202, 10.043, 14.789], [2.025, 10.555, 16.036], [7.686, 9.186, 19.999], [10.328, 10.425, 14.74], [5.65, 4.948, 16.269], [1.854, 0.579, 10.603], [2.12, 2.733, 17.399], [8.41, 4.028, 10.754], [8.412, 2.66, 12.955], [9.803, 8.749, 11.46], [9.606, 3.825, 14.281]]}, "run_times": ["melt and quench of 2 cells with the learned potential PET-MAD, 64 runs (164 atoms): 2,868 to 4,470 s each on 4 vCPUs (AMD EPYC, Intel Xeon).", "r²SCAN relaxation in VASP, 128 runs (164 atoms): 917 to 5,126 s each on 16 vCPUs (AMD EPYC, Intel Xeon).", "HSE06 single point in VASP, 4 runs (164 atoms): 1,371 to 2,022 s each on 16 vCPUs (AMD EPYC, Intel Xeon)."]}